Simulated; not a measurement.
{"pair": "Be–Xe", "atomic_numbers": [4, 54], "series": ["Short-range repulsion between Be and another atom", "Short-range repulsion between Xe and another atom"], "about": "The energy of two neutral atoms as they're pushed together, over that of the separate atoms in the same method. It sets how an ion scatters and slows in plasma etching, sputtering and implantation. Each value is that of the lowest electronic state found with the nuclei at rest. A real collision can be too fast to stay in that state, and can eject electrons, and in a solid the neighbours change the last few eV.", "method": "All-electron calculations in PySCF, spin-unrestricted, with scalar relativity (spin-free X2C), Gaussian nuclei, density fitting and no spin–orbit coupling. The basis is Dyall's uncontracted all-electron triple-zeta one, to which we added even-tempered diffuse functions, and d and f functions in its gaps. It has no counterpoise correction. Of the functionals, r²SCAN is the main one, and only ωB97M-V has a term for dispersion.", "search": "At each distance r²SCAN searched the spins and the numbers of filled σ, π, δ and φ orbitals, in the like double-zeta basis, with real orbitals and the symmetry C2v. It moved one electron at a time, tried the neighbouring distances' configurations and orbitals, and tried opposite spins on the two atoms. The other methods ranked up to twelve of its configurations within 2 eV of its lowest, in that basis. Its own lowest few and each of theirs were then run in the triple-zeta basis, where each method gives its lowest. They all start from r²SCAN's orbitals, so they can miss a state that it puts higher or lacks, as where Hartree–Fock would part the two spins further, or slide into another of the same symmetry. No solution's stability was tested, so one may be a saddle point, and too high. For each free atom, up to eight within 2 eV were run in every method. A d-block atom was also run from every high-spin filling of its s and d orbitals, and of their hybrids. Under about 100 eV, Hartree–Fock then made a like search of its own for the pair, and gives the lower of its two results. MP2 and CCSD(T) weren't run on that search's states.", "correlated_methods": "CCSD(T) is unrestricted MP2 in the triple-zeta basis, plus the difference between CCSD(T) and MP2 in the double-zeta one, without its highest empty orbitals. For the pair it's the lowest over the configurations that are lowest in r²SCAN, ωB97M-V or MP2. A run with an amplitude over 0.6 has broken down, and isn't counted, for the pair or for an atom. CCSD(T) also needs the same Hartree–Fock determinant in both bases. So under 100 eV it isn't given where a jump in the difference between their MP2 correlation energies suggests otherwise, as at about 0.2% of points. MP2 and CCSD(T) correlate the outer 30 of the 58 electrons, and are given only at distances where a gap still lies between those and the rest. In MP2 tests of four heavy pairs that freeze shallow shells, that raised the repulsion by up to 4% at 20 to 110 eV, and by up to 16% at a few eV.", "formulas": "ZBL, Kr–C and Molière aren't calculations of this pair. They're the general screened Coulomb formulas that simulators of sputtering and implantation use, with the last two on Firsov's screening length, as in SDTrimSP's manual (Mutzke et al., report IPP 2019-02).", "numerical_checks": "A sample of 89 pairs was searched again, about twice as widely. Atoms with open d shells are the hardest to search, and there is one such atom in 39 of those pairs, and two in 14. Of the sample's 1845 distances, the second search was over 0.05 eV lower at 5 (at worst by 0.08 eV, for Mg–La at 2.2 Å, or 4% of its energy of 2.11 eV), and the first at 4 (at worst by 0.12 eV, for Br–Zr at 2 Å, or 7.1% of its energy of -1.67 eV). At 24 test geometries of 12 pairs, a much finer grid, exact integrals on the same density, and dropping fewer nearly dependent functions each moved r²SCAN's repulsion by at most 0.004 eV, and at most 0.7%.", "lab_check": "This sort of pair hasn't been checked against measurements, which we have only for pairs of noble gases. Pairs of noble gases missed our check against 26 curves of 14 pairs, which were fitted to the scattering of fast beams between 1954 and 1974, and mostly come from one review (Leonas, Sov. Phys. Usp. 15, 266 (1973)). At the middles of those curves, from 0.4 to 78 eV, r²SCAN's closest approach is off by a mean 5.4% (the mark was 5%, the signed mean is +3.7% and the worst 13%), CCSD(T)'s by 5.4% and the ZBL formula's by 9.7%. In its changes between pairs, of a mean 0.61 Å, r²SCAN is off by 21% (the mark was a third), with the right sign in 219 of the 222 over 0.1 Å.", "doubts": ["Some of these results are doubtful; see the notes after them."], "free_atoms_in_r²SCAN": {"Be": {"spin": 0, "highest_filled_level_eV": -5.75}, "Xe": {"spin": 0, "highest_filled_level_eV": -8.59}}, "energies_eV": [{"distance_Å": 0.125, "r²SCAN": 9843.6, "LDA": 9836.4, "PBE0": 9842.3, "ωB97M-V": 9844.2, "Hartree–Fock": 9851.7, "MP2": 9845.5, "CCSD(T)": 9845.9, "ZBL": 10114.2, "Kr–C": 9826.8, "Molière": 9412.5}, {"distance_Å": 0.15, "r²SCAN": 7194.3, "LDA": 7186.9, "PBE0": 7193.1, "ωB97M-V": 7194.9, "Hartree–Fock": 7202.6, "MP2": 7196.6, "CCSD(T)": 7197.3, "ZBL": 7329.7, "Kr–C": 7098.6, "Molière": 6812.2}, {"distance_Å": 0.2, "r²SCAN": 4239.6, "LDA": 4232.3, "PBE0": 4239.2, "ωB97M-V": 4241.0, "Hartree–Fock": 4248.7, "MP2": 4243.2, "CCSD(T)": 4244.2, "ZBL": 4230.3, "Kr–C": 4096.9, "Molière": 3964.1}, {"distance_Å": 0.25, "r²SCAN": 2668.8, "LDA": 2662.6, "PBE0": 2668.6, "ωB97M-V": 2669.9, "Hartree–Fock": 2677.0, "MP2": 2671.3, "CCSD(T)": 2672.3, "ZBL": 2650.6, "Kr–C": 2579.3, "Molière": 2539.1}, {"distance_Å": 0.3, "r²SCAN": 1767.7, "LDA": 1762.2, "PBE0": 1767.6, "ωB97M-V": 1768.7, "Hartree–Fock": 1774.6, "MP2": 1769.4, "CCSD(T)": 1770.4, "ZBL": 1754.9, "Kr–C": 1717.8, "Molière": 1735.5}, {"distance_Å": 0.35, "r²SCAN": 1231.3, "LDA": 1226.3, "PBE0": 1231.0, "ωB97M-V": 1231.9, "Hartree–Fock": 1237.1, "MP2": 1232.4, "CCSD(T)": 1232.9, "ZBL": 1210.1, "Kr–C": 1190.2, "Molière": 1241.9}, {"distance_Å": 0.4, "r²SCAN": 895.3, "LDA": 890.5, "PBE0": 895.1, "ωB97M-V": 896.1, "Hartree–Fock": 901.2, "MP2": 896.6, "CCSD(T)": 897.0, "ZBL": 861.3, "Kr–C": 849.7, "Molière": 918.7}, {"distance_Å": 0.45, "r²SCAN": 671.6, "LDA": 667.0, "PBE0": 671.3, "ωB97M-V": 672.0, "Hartree–Fock": 676.2, "MP2": 672.2, "CCSD(T)": 672.6, "ZBL": 629.0, "Kr–C": 621.2, "Molière": 696.3}, {"distance_Å": 0.5, "r²SCAN": 512.1, "LDA": 507.9, "PBE0": 511.9, "ωB97M-V": 512.6, "Hartree–Fock": 516.8, "MP2": 513.0, "CCSD(T)": 513.3, "ZBL": 469.1, "Kr–C": 463.0, "Molière": 537.5}, {"distance_Å": 0.6, "r²SCAN": 306.8, "LDA": 303.3, "PBE0": 306.7, "ωB97M-V": 307.7, "Hartree–Fock": 310.8, "MP2": 307.5, "CCSD(T)": 308.0, "ZBL": 274.5, "Kr–C": 269.8, "Molière": 332.9}, {"distance_Å": 0.7, "r²SCAN": 190.8, "LDA": 188.1, "PBE0": 190.9, "ωB97M-V": 191.7, "Hartree–Fock": 194.4, "MP2": 191.5, "CCSD(T)": 192.0, "ZBL": 169.1, "Kr–C": 165.2, "Molière": 213.6}, {"distance_Å": 0.8, "r²SCAN": 124.7, "LDA": 122.5, "PBE0": 124.8, "ωB97M-V": 125.5, "Hartree–Fock": 127.6, "MP2": 125.2, "CCSD(T)": 125.6, "ZBL": 108.3, "Kr–C": 105.1, "Molière": 140.4}, {"distance_Å": 0.9, "r²SCAN": 85.27, "LDA": 83.54, "PBE0": 85.38, "ωB97M-V": 86.05, "Hartree–Fock": 87.68, "MP2": 85.61, "CCSD(T)": 86.05, "ZBL": 71.37, "Kr–C": 68.89, "Molière": 93.81}, {"distance_Å": 1.0, "r²SCAN": 60.06, "LDA": 58.41, "PBE0": 60.14, "ωB97M-V": 60.54, "Hartree–Fock": 62.06, "MP2": 60.02, "CCSD(T)": 60.44, "ZBL": 48.19, "Kr–C": 46.21, "Molière": 63.52}, {"distance_Å": 1.1, "r²SCAN": 42.76, "LDA": 41.07, "PBE0": 42.66, "ωB97M-V": 42.91, "Hartree–Fock": 44.44, "MP2": 42.44, "CCSD(T)": 42.85, "ZBL": 33.18, "Kr–C": 31.57, "Molière": 43.45}, {"distance_Å": 1.2, "r²SCAN": 30.42, "LDA": 28.82, "PBE0": 30.21, "ωB97M-V": 30.41, "Hartree–Fock": 31.84, "MP2": 29.99, "CCSD(T)": 30.37, "ZBL": 23.24, "Kr–C": 21.89, "Molière": 29.98}, {"distance_Å": 1.3, "r²SCAN": 21.56, "LDA": 20.17, "PBE0": 21.36, "ωB97M-V": 21.53, "Hartree–Fock": 22.78, "MP2": 21.16, "CCSD(T)": 21.5, "ZBL": 16.52, "Kr–C": 15.35, "Molière": 20.83}, {"distance_Å": 1.4, "r²SCAN": 15.31, "LDA": 14.12, "PBE0": 15.15, "ωB97M-V": 15.29, "Hartree–Fock": 16.31, "MP2": 14.97, "CCSD(T)": 15.25, "ZBL": 11.91, "Kr–C": 10.86, "Molière": 14.55}, {"distance_Å": 1.5, "r²SCAN": 10.95, "LDA": 9.936, "PBE0": 10.82, "ωB97M-V": 10.95, "Hartree–Fock": 11.75, "MP2": 10.67, "CCSD(T)": 10.9, "ZBL": 8.689, "Kr–C": 7.742, "Molière": 10.22}, {"distance_Å": 1.6, "r²SCAN": 7.93, "LDA": 7.062, "PBE0": 7.819, "ωB97M-V": 7.951, "Hartree–Fock": 8.573, "MP2": 7.705, "CCSD(T)": 7.881, "ZBL": 6.415, "Kr–C": 5.554, "Molière": 7.214}, {"distance_Å": 1.8, "r²SCAN": 4.362, "LDA": 3.717, "PBE0": 4.293, "ωB97M-V": 4.429, "Hartree–Fock": 4.873, "MP2": 4.234, "CCSD(T)": 4.329, "ZBL": 3.609, "Kr–C": 2.9, "Molière": 3.632}, {"distance_Å": 2.0, "r²SCAN": 2.556, "LDA": 2.058, "PBE0": 2.519, "ωB97M-V": 2.657, "Hartree–Fock": 3.163, "MP2": 2.517, "CCSD(T)": 2.565, "ZBL": 2.108, "Kr–C": 1.537, "Molière": 1.852}, {"distance_Å": 2.2, "r²SCAN": 1.564, "LDA": 1.16, "PBE0": 1.542, "ωB97M-V": 1.668, "Hartree–Fock": 2.155, "MP2": 1.588, "CCSD(T)": 1.618, "ZBL": 1.27, "Kr–C": 0.824, "Molière": 0.954}, {"distance_Å": 2.4, "r²SCAN": 0.975, "LDA": 0.637, "PBE0": 0.957, "ωB97M-V": 1.058, "Hartree–Fock": 1.496, "MP2": 1.025, "CCSD(T)": 1.051, "ZBL": 0.786, "Kr–C": 0.446, "Molière": 0.495}, {"distance_Å": 2.6, "r²SCAN": 0.607, "LDA": 0.323, "PBE0": 0.588, "ωB97M-V": 0.661, "Hartree–Fock": 1.04, "MP2": 0.655, "CCSD(T)": 0.68, "ZBL": 0.497, "Kr–C": 0.243, "Molière": 0.259}, {"distance_Å": 2.8, "r²SCAN": 0.373, "LDA": 0.135, "PBE0": 0.353, "ωB97M-V": 0.401, "Hartree–Fock": 0.713, "MP2": 0.406, "CCSD(T)": 0.429, "ZBL": 0.32, "Kr–C": 0.133, "Molière": 0.136}, {"distance_Å": 3.0, "r²SCAN": 0.225, "LDA": 0.027, "PBE0": 0.204, "ωB97M-V": 0.232, "Hartree–Fock": 0.481, "MP2": 0.239, "CCSD(T)": 0.259, "ZBL": 0.208, "Kr–C": 0.073, "Molière": 0.072}, {"distance_Å": 3.25, "r²SCAN": 0.113, "LDA": -0.039, "PBE0": 0.096, "ωB97M-V": 0.106, "Hartree–Fock": 0.286, "MP2": 0.111, "CCSD(T)": 0.126, "ZBL": 0.124, "Kr–C": 0.035, "Molière": 0.033}, {"distance_Å": 3.5, "r²SCAN": 0.052, "LDA": -0.061, "PBE0": 0.039, "ωB97M-V": 0.039, "Hartree–Fock": 0.166, "MP2": 0.041, "CCSD(T)": 0.052, "ZBL": 0.075, "Kr–C": 0.017, "Molière": 0.015}, {"distance_Å": 3.75, "r²SCAN": 0.02, "LDA": -0.062, "PBE0": 0.011, "ωB97M-V": 0.005, "Hartree–Fock": 0.095, "MP2": 0.006, "CCSD(T)": 0.013, "ZBL": 0.046, "Kr–C": 0.008, "Molière": 0.007}], "closest_approach": {"about": "The turning point of a head-on collision with that energy in the centre-of-mass frame, by interpolating each method's energies.", "values": [{"energy_eV": 1, "distance_Å": {"r²SCAN": 2.389, "LDA": 2.251, "PBE0": 2.382, "ωB97M-V": 2.424, "Hartree–Fock": 2.621, "MP2": 2.411, "CCSD(T)": 2.423, "ZBL": 2.298, "Kr–C": 2.138, "Molière": 2.186}, "formulas'_errors_in_%_of_r²SCAN's_distance": {"ZBL": -3.8, "Kr–C": -10.5, "Molière": -8.5}, "of_the_methods_but_Hartree–Fock": {"spread_in_%_of_r²SCAN's_distance": 7.3, "against_ZBL": "they disagree on the sign"}}, {"energy_eV": 3, "distance_Å": {"r²SCAN": 1.938, "LDA": 1.871, "PBE0": 1.932, "ωB97M-V": 1.951, "Hartree–Fock": 2.026, "MP2": 1.93, "CCSD(T)": 1.937, "ZBL": 1.867, "Kr–C": 1.789, "Molière": 1.856}, "formulas'_errors_in_%_of_r²SCAN's_distance": {"ZBL": -3.6, "Kr–C": -7.7, "Molière": -4.2}, "of_the_methods_but_Hartree–Fock": {"spread_in_%_of_r²SCAN's_distance": 4.1, "against_ZBL": "all stop the atoms farther apart"}}, {"energy_eV": 10, "distance_Å": {"r²SCAN": 1.528, "LDA": 1.498, "PBE0": 1.524, "ωB97M-V": 1.528, "Hartree–Fock": 1.55, "MP2": 1.52, "CCSD(T)": 1.526, "ZBL": 1.455, "Kr–C": 1.424, "Molière": 1.506}, "formulas'_errors_in_%_of_r²SCAN's_distance": {"ZBL": -4.8, "Kr–C": -6.8, "Molière": -1.4}, "of_the_methods_but_Hartree–Fock": {"spread_in_%_of_r²SCAN's_distance": 1.9, "against_ZBL": "all stop the atoms farther apart"}}, {"energy_eV": 30, "distance_Å": {"r²SCAN": 1.204, "LDA": 1.189, "PBE0": 1.202, "ωB97M-V": 1.204, "Hartree–Fock": 1.218, "MP2": 1.2, "CCSD(T)": 1.204, "ZBL": 1.128, "Kr–C": 1.114, "Molière": 1.2}, "formulas'_errors_in_%_of_r²SCAN's_distance": {"ZBL": -6.3, "Kr–C": -7.5, "Molière": -0.4}, "of_the_methods_but_Hartree–Fock": {"spread_in_%_of_r²SCAN's_distance": 1.3, "against_ZBL": "all stop the atoms farther apart"}}, {"energy_eV": 100, "distance_Å": {"r²SCAN": 0.857, "LDA": 0.852, "PBE0": 0.857, "ωB97M-V": 0.859, "Hartree–Fock": 0.864, "MP2": 0.858, "CCSD(T)": 0.859, "ZBL": 0.819, "Kr–C": 0.811, "Molière": 0.884}, "formulas'_errors_in_%_of_r²SCAN's_distance": {"ZBL": -4.5, "Kr–C": -5.3, "Molière": 3.2}, "of_the_methods_but_Hartree–Fock": {"spread_in_%_of_r²SCAN's_distance": 0.9, "against_ZBL": "all stop the atoms farther apart"}}, {"energy_eV": 300, "distance_Å": {"r²SCAN": 0.605, "LDA": 0.602, "PBE0": 0.605, "ωB97M-V": 0.605, "Hartree–Fock": 0.607, "MP2": 0.605, "CCSD(T)": 0.605, "ZBL": 0.583, "Kr–C": 0.58, "Molière": 0.623}, "formulas'_errors_in_%_of_r²SCAN's_distance": {"ZBL": -3.6, "Kr–C": -4.1, "Molière": 3.0}, "of_the_methods_but_Hartree–Fock": {"spread_in_%_of_r²SCAN's_distance": 0.5, "against_ZBL": "all stop the atoms farther apart"}}, {"energy_eV": 1000, "distance_Å": {"r²SCAN": 0.382, "LDA": 0.3812, "PBE0": 0.382, "ωB97M-V": 0.3821, "Hartree–Fock": 0.383, "MP2": 0.3822, "CCSD(T)": 0.3823, "ZBL": 0.3775, "Kr–C": 0.3753, "Molière": 0.3855}, "formulas'_errors_in_%_of_r²SCAN's_distance": {"ZBL": -1.2, "Kr–C": -1.7, "Molière": 0.9}, "of_the_methods_but_Hartree–Fock": {"spread_in_%_of_r²SCAN's_distance": 0.3, "against_ZBL": "all stop the atoms farther apart"}}, {"energy_eV": 3000, "distance_Å": {"r²SCAN": 0.2368, "LDA": 0.2365, "PBE0": 0.2367, "ωB97M-V": 0.2368, "Hartree–Fock": 0.2371, "MP2": 0.2369, "CCSD(T)": 0.2369, "ZBL": 0.2361, "Kr–C": 0.2329, "Molière": 0.2303}, "formulas'_errors_in_%_of_r²SCAN's_distance": {"ZBL": -0.3, "Kr–C": -1.6, "Molière": -2.7}, "of_the_methods_but_Hartree–Fock": {"spread_in_%_of_r²SCAN's_distance": 0.2, "against_ZBL": "all stop the atoms farther apart"}}]}, "momentum_transfer_cross_section": {"about": "The classical scattering integral of 1 − cos θ over the impact area, at that energy in the centre-of-mass frame, by our own quadrature. A calculated curve counts only where it's positive, so the pair's attraction is left out. The nuclear stopping is the energy that the moving atom loses to one at rest, integrated over the impact area, and so is that area times half its loss in a head-on collision. It's for the elements' mean masses, and leaves out electronic stopping.", "values": [{"energy_eV": 100, "area_Å²": {"r²SCAN": 2.91, "LDA": 2.87, "PBE0": 2.91, "ωB97M-V": 2.92, "Hartree–Fock": 2.96, "MP2": 2.91, "CCSD(T)": 2.92, "ZBL": 2.59, "Kr–C": 2.54, "Molière": 3.01}, "formulas'_errors_in_%_of_r²SCAN's_area": {"ZBL": -11.0, "Kr–C": -12.5, "Molière": 3.4}, "nuclear_stopping": {"Be on Xe": {"energy_in_the_laboratory_eV": 107, "eV_Å²": {"r²SCAN": 37.4, "ZBL": 33.3}}, "Xe on Be": {"energy_in_the_laboratory_eV": 1557, "eV_Å²": {"r²SCAN": 544.0, "ZBL": 485.0}}}}, {"energy_eV": 300, "area_Å²": {"r²SCAN": 1.48, "LDA": 1.47, "PBE0": 1.48, "ωB97M-V": 1.49, "Hartree–Fock": 1.5, "MP2": 1.49, "CCSD(T)": 1.49, "ZBL": 1.37, "Kr–C": 1.35, "Molière": 1.59}, "formulas'_errors_in_%_of_r²SCAN's_area": {"ZBL": -7.7, "Kr–C": -8.9, "Molière": 7.3}, "nuclear_stopping": {"Be on Xe": {"energy_in_the_laboratory_eV": 321, "eV_Å²": {"r²SCAN": 57.1, "ZBL": 52.7}}, "Xe on Be": {"energy_in_the_laboratory_eV": 4671, "eV_Å²": {"r²SCAN": 832.0, "ZBL": 768.0}}}}, {"energy_eV": 1000, "area_Å²": {"r²SCAN": 0.64, "LDA": 0.636, "PBE0": 0.639, "ωB97M-V": 0.64, "Hartree–Fock": 0.643, "MP2": 0.64, "CCSD(T)": 0.641, "ZBL": 0.607, "Kr–C": 0.602, "Molière": 0.665}, "formulas'_errors_in_%_of_r²SCAN's_area": {"ZBL": -5.0, "Kr–C": -5.9, "Molière": 4.0}, "nuclear_stopping": {"Be on Xe": {"energy_in_the_laboratory_eV": 1069, "eV_Å²": {"r²SCAN": 82.2, "ZBL": 78.0}}, "Xe on Be": {"energy_in_the_laboratory_eV": 15568, "eV_Å²": {"r²SCAN": 1200.0, "ZBL": 1140.0}}}}, {"energy_eV": 3000, "area_Å²": {"r²SCAN": 0.259, "LDA": 0.258, "PBE0": 0.259, "ωB97M-V": 0.259, "Hartree–Fock": 0.26, "MP2": 0.259, "CCSD(T)": 0.259, "ZBL": 0.256, "Kr–C": 0.251, "Molière": 0.256}, "formulas'_errors_in_%_of_r²SCAN's_area": {"ZBL": -1.3, "Kr–C": -3.0, "Molière": -1.4}, "nuclear_stopping": {"Be on Xe": {"energy_in_the_laboratory_eV": 3206, "eV_Å²": {"r²SCAN": 99.9, "ZBL": 98.6}}, "Xe on Be": {"energy_in_the_laboratory_eV": 46705, "eV_Å²": {"r²SCAN": 1450.0, "ZBL": 1440.0}}}}]}, "electronic_states": {"about": "In r²SCAN. The screening is the energy as a share of the bare nuclei's repulsion. The spin is the excess of electrons with one spin over those with the other, or 2S. Where S² is well over S(S + 1), the determinant mixes several spin states, and its spin needn't be the true ground state's. Other methods' spins are given where their lowest configuration's differs. A dipole is positive if the second atom's end is. The next configuration's energy is over the lowest's, and is given only where one that was run lies within 1 eV. It has to differ in its numbers of σ, π, δ or φ electrons, or of doubly filled orbitals.", "values": [{"distance_Å": 0.125, "screening": 0.396, "electrons": "25 σ, 25 π, 8 δ", "spin": 2, "S²": 2.01, "highest_filled_level_eV": -2.17, "dipole_D": 2.17, "starts_tried": 16}, {"distance_Å": 0.15, "screening": 0.347, "electrons": "25 σ, 25 π, 8 δ", "spin": 2, "S²": 2.0, "highest_filled_level_eV": -2.38, "dipole_D": 2.54, "next_configuration_eV": 0.65, "starts_tried": 17}, {"distance_Å": 0.2, "screening": 0.273, "electrons": "24 σ, 26 π, 8 δ", "spin": 2, "S²": 2.0, "highest_filled_level_eV": -1.13, "dipole_D": -3.67, "next_configuration_eV": 0.71, "starts_tried": 15}, {"distance_Å": 0.25, "screening": 0.215, "electrons": "24 σ, 26 π, 8 δ", "spin": 2, "S²": 2.01, "highest_filled_level_eV": -1.43, "dipole_D": -3.13, "starts_tried": 15}, {"distance_Å": 0.3, "screening": 0.17, "electrons": "24 σ, 26 π, 8 δ", "spin": 2, "S²": 2.01, "highest_filled_level_eV": -1.31, "dipole_D": -3.45, "next_configuration_eV": 0.93, "starts_tried": 15}, {"distance_Å": 0.35, "screening": 0.139, "electrons": "25 σ, 25 π, 8 δ", "spin": 2, "S²": 2.0, "highest_filled_level_eV": -2.5, "dipole_D": 3.1, "next_configuration_eV": 0.32, "starts_tried": 17}, {"distance_Å": 0.4, "screening": 0.115, "electrons": "25 σ, 25 π, 8 δ", "spin": 2, "S²": 2.0, "highest_filled_level_eV": -2.17, "dipole_D": 2.87, "spin_in_other_methods": {"Hartree–Fock": 0}, "starts_tried": 17}, {"distance_Å": 0.45, "screening": 0.0972, "electrons": "25 σ, 25 π, 8 δ", "spin": 2, "S²": 2.0, "highest_filled_level_eV": -1.32, "dipole_D": 2.82, "spin_in_other_methods": {"PBE0": 0, "ωB97M-V": 0, "Hartree–Fock": 0, "MP2": 0, "CCSD(T)": 0}, "next_configuration_eV": 0.06, "starts_tried": 14}, {"distance_Å": 0.5, "screening": 0.0823, "electrons": "26 σ, 24 π, 8 δ", "spin": 0, "S²": 0.1, "highest_filled_level_eV": -2.83, "dipole_D": 3.91, "next_configuration_eV": 0.38, "starts_tried": 13}, {"distance_Å": 0.6, "screening": 0.0592, "electrons": "26 σ, 24 π, 8 δ", "spin": 2, "S²": 2.0, "highest_filled_level_eV": -2.7, "dipole_D": 1.05, "next_configuration_eV": 0.02, "starts_tried": 18}, {"distance_Å": 0.7, "screening": 0.0429, "electrons": "25 σ, 25 π, 8 δ", "spin": 2, "S²": 2.01, "highest_filled_level_eV": -2.42, "dipole_D": -0.72, "next_configuration_eV": 0.19, "starts_tried": 17}, {"distance_Å": 0.8, "screening": 0.0321, "electrons": "25 σ, 25 π, 8 δ", "spin": 2, "S²": 2.01, "highest_filled_level_eV": -2.52, "dipole_D": 0.35, "next_configuration_eV": 0.39, "starts_tried": 17}, {"distance_Å": 0.9, "screening": 0.0247, "electrons": "25 σ, 25 π, 8 δ", "spin": 2, "S²": 2.01, "highest_filled_level_eV": -2.52, "dipole_D": 1.23, "spin_in_other_methods": {"MP2": 0, "CCSD(T)": 0}, "next_configuration_eV": 0.61, "starts_tried": 17}, {"distance_Å": 1.0, "screening": 0.0193, "electrons": "25 σ, 25 π, 8 δ", "spin": 2, "S²": 2.01, "highest_filled_level_eV": -2.47, "dipole_D": 1.67, "spin_in_other_methods": {"LDA": 0, "ωB97M-V": 0, "MP2": 0, "CCSD(T)": 0}, "next_configuration_eV": 0.31, "starts_tried": 16}, {"distance_Å": 1.1, "screening": 0.0151, "electrons": "25 σ, 25 π, 8 δ", "spin": 2, "S²": 2.01, "highest_filled_level_eV": -2.43, "dipole_D": 2.01, "spin_in_other_methods": {"LDA": 0, "PBE0": 0, "ωB97M-V": 0, "MP2": 0, "CCSD(T)": 0}, "next_configuration_eV": 0.1, "starts_tried": 15}, {"distance_Å": 1.2, "screening": 0.0117, "electrons": "26 σ, 24 π, 8 δ", "spin": 0, "S²": 0.0, "highest_filled_level_eV": -3.21, "dipole_D": 6.35, "spin_in_other_methods": {"Hartree–Fock": 2}, "next_configuration_eV": 0.02, "starts_tried": 12}, {"distance_Å": 1.3, "screening": 0.00901, "electrons": "26 σ, 24 π, 8 δ", "spin": 0, "S²": 0.0, "highest_filled_level_eV": -3.23, "dipole_D": 6.73, "spin_in_other_methods": {"Hartree–Fock": 2}, "next_configuration_eV": 0.05, "starts_tried": 12}, {"distance_Å": 1.4, "screening": 0.00689, "electrons": "26 σ, 24 π, 8 δ", "spin": 0, "S²": 0.0, "highest_filled_level_eV": -3.24, "dipole_D": 6.97, "spin_in_other_methods": {"Hartree–Fock": 2}, "next_configuration_eV": 0.03, "starts_tried": 12}, {"distance_Å": 1.5, "screening": 0.00528, "electrons": "26 σ, 24 π, 8 δ", "spin": 0, "S²": 0.0, "highest_filled_level_eV": -3.23, "dipole_D": 7.11, "spin_in_other_methods": {"Hartree–Fock": 2}, "next_configuration_eV": 0.01, "starts_tried": 12}, {"distance_Å": 1.6, "screening": 0.00408, "electrons": "25 σ, 25 π, 8 δ", "spin": 2, "S²": 2.0, "highest_filled_level_eV": -2.53, "dipole_D": 3.77, "spin_in_other_methods": {"LDA": 0, "PBE0": 0, "ωB97M-V": 0, "MP2": 0, "CCSD(T)": 0}, "next_configuration_eV": 0.0, "starts_tried": 12}, {"distance_Å": 1.8, "screening": 0.00252, "electrons": "26 σ, 24 π, 8 δ", "spin": 0, "S²": 0.0, "highest_filled_level_eV": -3.31, "dipole_D": 6.91, "spin_in_other_methods": {"Hartree–Fock": 2}, "next_configuration_eV": 0.09, "starts_tried": 10}, {"distance_Å": 2.0, "screening": 0.00164, "electrons": "26 σ, 24 π, 8 δ", "spin": 0, "S²": 0.0, "highest_filled_level_eV": -3.52, "dipole_D": 6.16, "spin_in_other_methods": {"Hartree–Fock": 2}, "next_configuration_eV": 0.34, "starts_tried": 9}, {"distance_Å": 2.2, "screening": 0.00111, "electrons": "26 σ, 24 π, 8 δ", "spin": 0, "S²": 0.0, "highest_filled_level_eV": -3.85, "dipole_D": 5.12, "next_configuration_eV": 0.67, "starts_tried": 8}, {"distance_Å": 2.4, "screening": 0.000752, "electrons": "26 σ, 24 π, 8 δ", "spin": 0, "S²": 0.0, "highest_filled_level_eV": -4.21, "dipole_D": 4.04, "starts_tried": 7}, {"distance_Å": 2.6, "screening": 0.000507, "electrons": "26 σ, 24 π, 8 δ", "spin": 0, "S²": 0.0, "highest_filled_level_eV": -4.56, "dipole_D": 3.08, "starts_tried": 7}, {"distance_Å": 2.8, "screening": 0.000336, "electrons": "26 σ, 24 π, 8 δ", "spin": 0, "S²": 0.0, "highest_filled_level_eV": -4.86, "dipole_D": 2.27, "starts_tried": 7}, {"distance_Å": 3.0, "screening": 0.000217, "electrons": "26 σ, 24 π, 8 δ", "spin": 0, "S²": 0.0, "highest_filled_level_eV": -5.11, "dipole_D": 1.63, "starts_tried": 7}, {"distance_Å": 3.25, "screening": 0.000118, "electrons": "26 σ, 24 π, 8 δ", "spin": 0, "S²": 0.0, "highest_filled_level_eV": -5.35, "dipole_D": 1.03, "starts_tried": 7}, {"distance_Å": 3.5, "screening": 5.82e-05, "electrons": "26 σ, 24 π, 8 δ", "spin": 0, "S²": 0.0, "highest_filled_level_eV": -5.51, "dipole_D": 0.63, "starts_tried": 7}, {"distance_Å": 3.75, "screening": 2.35e-05, "electrons": "26 σ, 24 π, 8 δ", "spin": 0, "S²": 0.0, "highest_filled_level_eV": -5.62, "dipole_D": 0.37, "starts_tried": 8}]}, "convergence_with_the_basis": [{"distance_Å": 0.25, "r²SCAN_eV": {"double_zeta": 2676.3, "triple_zeta": 2668.8, "quadruple_zeta": 2667.9}, "triple_over_quadruple_in_%": 0.0}, {"distance_Å": 0.6, "r²SCAN_eV": {"double_zeta": 309.2, "triple_zeta": 306.8, "quadruple_zeta": 306.5}, "triple_over_quadruple_in_%": 0.1}, {"distance_Å": 1.2, "r²SCAN_eV": {"double_zeta": 30.7, "triple_zeta": 30.42, "quadruple_zeta": 30.35}, "triple_over_quadruple_in_%": 0.2}, {"distance_Å": 2.0, "r²SCAN_eV": {"double_zeta": 2.6, "triple_zeta": 2.556, "quadruple_zeta": 2.546}, "triple_over_quadruple_in_%": 0.4}], "against_VASP": {"about": "How close VASP's PAW files can come. These are other runs than those above: r²SCAN without spin and with Fermi smearing of 0.3 eV, for the pair and its atoms, so that both codes treat spin and occupations alike. The values are free energies. VASP had its PBE-made files, a cubic box of 11 Å and the stated cutoff. Its error is against PySCF with all electrons, and includes those of its frozen cores, its overlapping spheres, its cutoff and its box, and that of PySCF's basis. The box's reached 3.5% in tests with Cs, at 3 eV. VASP's error is given as a percentage only where the all-electron repulsion is over 3 eV. A null is a run that didn't converge or finish, as VASP's may not where its spheres overlap far.", "values": [{"distance_Å": 0.7, "all_electrons_eV": 190.7, "VASP_eV": {"Be and Xe at 400 eV": 146.4, "Be_sv and Xe at 400 eV": 240.9, "Be_sv_GW and Xe_sv_GW at 900 eV": 226.8}, "error_in_%": {"Be and Xe at 400 eV": -23.2, "Be_sv and Xe at 400 eV": 26.4, "Be_sv_GW and Xe_sv_GW at 900 eV": 19.0}}, {"distance_Å": 0.8, "all_electrons_eV": 124.6, "VASP_eV": {"Be and Xe at 400 eV": 109.3, "Be_sv and Xe at 400 eV": 169.8, "Be_sv_GW and Xe_sv_GW at 900 eV": 145.5}, "error_in_%": {"Be and Xe at 400 eV": -12.3, "Be_sv and Xe at 400 eV": 36.2, "Be_sv_GW and Xe_sv_GW at 900 eV": 16.8}}, {"distance_Å": 0.9, "all_electrons_eV": 85.29, "VASP_eV": {"Be and Xe at 400 eV": 81.19, "Be_sv and Xe at 400 eV": 116.9, "Be_sv_GW and Xe_sv_GW at 900 eV": 96.56}, "error_in_%": {"Be and Xe at 400 eV": -4.8, "Be_sv and Xe at 400 eV": 37.1, "Be_sv_GW and Xe_sv_GW at 900 eV": 13.2}}, {"distance_Å": 1.0, "all_electrons_eV": 60.01, "VASP_eV": {"Be and Xe at 400 eV": 59.58, "Be_sv and Xe at 400 eV": 78.77, "Be_sv_GW and Xe_sv_GW at 900 eV": 64.66}, "error_in_%": {"Be and Xe at 400 eV": -0.7, "Be_sv and Xe at 400 eV": 31.3, "Be_sv_GW and Xe_sv_GW at 900 eV": 7.7}}, {"distance_Å": 1.1, "all_electrons_eV": 42.6, "VASP_eV": {"Be and Xe at 400 eV": 43.07, "Be_sv and Xe at 400 eV": 52.18, "Be_sv_GW and Xe_sv_GW at 900 eV": 44.01}, "error_in_%": {"Be and Xe at 400 eV": 1.1, "Be_sv and Xe at 400 eV": 22.5, "Be_sv_GW and Xe_sv_GW at 900 eV": 3.3}}, {"distance_Å": 1.2, "all_electrons_eV": 30.2, "VASP_eV": {"Be and Xe at 400 eV": 30.75, "Be_sv and Xe at 400 eV": 34.44, "Be_sv_GW and Xe_sv_GW at 900 eV": 30.55}, "error_in_%": {"Be and Xe at 400 eV": 1.8, "Be_sv and Xe at 400 eV": 14.0, "Be_sv_GW and Xe_sv_GW at 900 eV": 1.2}}, {"distance_Å": 1.3, "all_electrons_eV": 21.36, "VASP_eV": {"Be and Xe at 400 eV": 21.79, "Be_sv and Xe at 400 eV": 23.01, "Be_sv_GW and Xe_sv_GW at 900 eV": 21.45}, "error_in_%": {"Be and Xe at 400 eV": 2.0, "Be_sv and Xe at 400 eV": 7.7, "Be_sv_GW and Xe_sv_GW at 900 eV": 0.4}}, {"distance_Å": 1.4, "all_electrons_eV": 15.11, "VASP_eV": {"Be and Xe at 400 eV": 15.42, "Be_sv and Xe at 400 eV": 15.74, "Be_sv_GW and Xe_sv_GW at 900 eV": 15.15}, "error_in_%": {"Be and Xe at 400 eV": 2.0, "Be_sv and Xe at 400 eV": 4.2, "Be_sv_GW and Xe_sv_GW at 900 eV": 0.3}}, {"distance_Å": 1.5, "all_electrons_eV": 10.75, "VASP_eV": {"Be and Xe at 400 eV": 10.95, "Be_sv and Xe at 400 eV": 11.03, "Be_sv_GW and Xe_sv_GW at 900 eV": 10.78}, "error_in_%": {"Be and Xe at 400 eV": 1.9, "Be_sv and Xe at 400 eV": 2.6, "Be_sv_GW and Xe_sv_GW at 900 eV": 0.2}}, {"distance_Å": 1.6, "all_electrons_eV": 7.737, "VASP_eV": {"Be and Xe at 400 eV": 7.862, "Be_sv and Xe at 400 eV": 7.902, "Be_sv_GW and Xe_sv_GW at 900 eV": 7.748}, "error_in_%": {"Be and Xe at 400 eV": 1.6, "Be_sv and Xe at 400 eV": 2.1, "Be_sv_GW and Xe_sv_GW at 900 eV": 0.1}}, {"distance_Å": 1.8, "all_electrons_eV": 4.21, "VASP_eV": {"Be and Xe at 400 eV": 4.261, "Be_sv and Xe at 400 eV": 4.276, "Be_sv_GW and Xe_sv_GW at 900 eV": 4.21}, "error_in_%": {"Be and Xe at 400 eV": 1.2, "Be_sv and Xe at 400 eV": 1.6, "Be_sv_GW and Xe_sv_GW at 900 eV": 0.0}}]}, "notes_on_the_results": {"doubts": ["At 0.5 Å a coupled-cluster amplitude is over 0.25, so one determinant describes the pair poorly, and MP2 and CCSD(T) are less sure there."]}, "run_times": ["a free atom's levels in PySCF, in r²SCAN and then Hartree–Fock, to choose its frozen core, 2 runs (1 atoms): 2 to 4 s each on 16 vCPUs (AMD EPYC).", "all-electron runs of a free atom in PySCF: a search of its configurations in r²SCAN, and then LDA, PBE0, ωB97M-V, Hartree–Fock, MP2 and CCSD(T), 2 runs (1 atoms): 8 to 53 s each on 16 vCPUs (AMD EPYC).", "all-electron runs of the pair at each distance in PySCF: a search of its configurations in r²SCAN, and then LDA, PBE0, ωB97M-V, Hartree–Fock, MP2 and CCSD(T) (2 atoms): 2,022 s on 32 vCPUs (Intel Xeon).", "a search of the pair's configurations, in all-electron Hartree–Fock in PySCF (2 atoms): 483 s on 16 vCPUs (AMD EPYC).", "all-electron r²SCAN single points without spin in PySCF, of the pair and its atoms (2 atoms): 54 s on 16 vCPUs (AMD EPYC)."]}